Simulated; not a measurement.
{"formula": "Pt4Sn5", "space_group": "P6_3/mmc", "property": "optical response and colour of a metal", "method": {"name": "r²SCAN", "program": "dft", "known_error": "In our tests on 21 metals, its reflectance near 633 nm missed the measured one by 4 percentage points in the median, but by 19 to 28 in copper, TiN and AuAl₂, and in an earlier test by 38 in VN."}, "notes": ["The spectrum is that of independent particles, without local fields or spin–orbit coupling. The free electrons' damping isn't calculated, but taken as 0.1 eV. The transitions between bands are smeared by 0.1 eV, and their lifetimes, which would smooth peaks and dips, are left out.", "A reflectance is a flat surface's at normal incidence, and the colour is that of its mirror reflection in daylight. They and ε are means over polarisations. The film is free-standing and has that mean ε, and the sunlight is AM1.5G. The sphere is far smaller than the wavelength, and a value for a range is a mean over photon energy. The dip is the lowest clear local minimum from 390 to 750 nm, and its place is only rough.", "The lowest plasmon is taken as the first energy at which ε₁ rises through zero with an ε₂ under 2, or under 5 if that zero is sharp. The strongest peak of energy loss can lie far higher. Over 8 eV ε₁ often grazes zero, so the plasmon can be many eV wide, and another zero could have counted. Its energy hasn't been tested against measurement."], "structure": {"cell": {"a": 4.259, "c": 24.129}, "sites": [["Pt", "4f", "1/3", "2/3", 0.5798], ["Pt", "4f", "1/3", "2/3", 0.694], ["Sn", "2c", "1/3", "2/3", 0.25], ["Sn", "4e", 0, 0, 0.1409], ["Sn", "4f", "1/3", "2/3", 0.0387]], "relaxed_in": "r²SCAN", "starting_structure": "a calculated one from the Open Quantum Materials Database"}, "values": {"unscreened_plasma_energy_of_free_electrons_eV": 6.03, "least_unscreened_plasma_energy_over_polarisations_eV": 4.01, "polarisation_of_plasmon_and_onset": "across c", "lowest_plasmon_eV": 14.9, "interband_onset_eV": null, "reflectance_percent": {"450 nm": 57, "550 nm": 54, "633 nm": 53, "650 nm": 54}, "permittivity_at_633_nm": {"ε1": -2.6, "ε2": 15}, "dip_in_reflectance": {"wavelength_nm": 620, "reflectance_percent": 52}, "interband_ε2": {"0.5 eV": 47, "0.75 eV": 42, "1 eV": 32, "1.25 eV": 22, "1.5 eV": 19, "2 eV": 15, "3 eV": 14, "5 eV": 8.2}, "plasmonic_quality_−ε1/ε2_at_633_nm": 0.17, "colour_CIELAB": {"L*": 78, "a*": 0, "b*": -3, "C*": 3}, "sunlight_absorbed_by_an_opaque_piece_percent": 36, "daylight_through_a_10_nm_film_percent": 27, "width_of_hyperbolic_range_eV": 0.0, "absorption_of_a_small_sphere_in_water_um2_per_um3": {"400 to 700 nm": 14, "700 to 1350 nm": 5.8}, "mean_interband_ε2_from_800_to_2500_nm": 32}, "ground_state": {"method": "r²SCAN", "program": "dft", "energy_above_hull_meV_per_atom": 16, "magnetic_order": "none"}, "notes_on_the_results": {"notes": ["The free electrons' plasma energy is 6.03 eV (6.8 across c and 4.0 along c). The plasmon is given for light polarised across c, where the crystal conducts best. With the transitions between bands, the lowest plasmon lies at 14.90 eV, where that polarisation's ε₁ rises through zero and ε₂, with the free electrons' part, is 1.1.", "For light polarised across c, the ε₂ of the transitions between bands is already over 1 at 0.3 eV, the lowest energy that is looked at, so no onset is given. A clear window, in which it stays under 1 just above the plasmon, is looked for only where the plasmon lies under 5 eV.", "At 633 nm, by axis, ε is −7.0 + 18i across c and 6.1 + 10i along c. Depending on the polarisation, it reflects 61% across c and 37% along c, a contrast of 24 points.", "The absorption of a small sphere of it in water has no strong, clear peak between 0.5 and 5 eV, but rises to 59 μm² per μm³ by 5 eV. The sphere's plasmon needs ε₁ near −3.5 and a small ε₂.", "From 1.58 eV to 3.32 eV, ε₁ is negative for one polarisation and positive for another, and that is the widest of several such stretches. But to count as hyperbolic it has to be larger in size than ε₂ in both, and no such range is 0.05 eV wide. Within that stretch it comes nearest at 1.89 eV, where ε is −8.5 + 18i across c and 5.0 + 11i along c."]}, "run_times": {"this_property": ["r²SCAN single point with independent-particle optics (18 atoms, 200 k-points, 295 bands, k·p interpolation between the k-points): 8.9 min on 4 vCPUs (Intel Xeon Platinum 8259CL)."]}}